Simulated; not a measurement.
{"formula": "Rb2NaLuI6", "space_group": "Fm-3m", "property": "spin–orbit splittings at the band edges", "method": {"name": "r²SCAN with spin–orbit coupling", "program": "dft", "known_error": "In our tests on 11 semiconductors with no atom heavier than tellurium, r²SCAN's split-off energies were typically 5% under the measured ones (in Carrier and Wei, arXiv:cond-mat/0403409), while its gaps are usually too narrow, and its spin splittings have had only one test against measurement (Sakano et al., arXiv:1205.3005)."}, "notes": ["The bands, and so the gap, were made self-consistent with spin–orbit coupling, with no atom moved.", "The crystal has an inversion, which with time reversal keeps every level twofold, so no band's spins are split.", "The remaining notes are on the crystal's structure and ground state.", "The gap of a halide in r²SCAN+rVV10 is typically 25 to 35% too narrow, by our tests.", "With spin–orbit coupling a gap in r²SCAN+rVV10 is usually too narrow, so it needn't be nearer the real one than the gap without."], "caution": "Some of these results are doubtful; see the notes after them.", "structure": {"cell": {"a": 11.966}, "sites": [["Rb", "8c", 0.25, 0.25, 0.25], ["Na", "4a", 0, 0, 0], ["Lu", "4b", 0.5, 0.5, 0.5], ["I", "24e", 0.2545, 0, 0]], "relaxed_in": "r²SCAN+rVV10", "starting_structure": "a calculated one from the Alexandria database"}, "values": {"r²SCAN_gap_without_the_coupling_eV": 3.81, "r²SCAN_gap_with_the_coupling_eV": 3.56, "valence_top_at": "Γ", "conduction_bottom_at": "Γ", "valence_spin_splitting_meV": 0, "valence_spin_splitting_coefficient_α_eV_Å": 0, "conduction_spin_splitting_meV": 0, "conduction_spin_splitting_coefficient_α_eV_Å": 0}, "ground_state": {"method": "r²SCAN+rVV10", "program": "dft", "energy_above_hull_meV_per_atom": 41, "magnetic_order": "none"}, "notes_on_the_results": {"notes": ["Without the coupling, the valence edge at Γ is a threefold level. With it, the second pair of levels there lies under 1 meV lower than the first, and the third 183 meV lower. The closest fit to one threefold level has a split-off energy of 183 meV. That doesn't count as a value, since without the coupling another level lies 319 meV lower, and the coupling here may be strong enough to mingle the two.", "Without the coupling, the conduction edge at Γ is a threefold level. With it, the second pair of levels there lies under 1 meV higher than the first, and the third 174 meV higher. The closest fit to one threefold level has a split-off energy of 174 meV, with the reverse of the coupling's sign in p orbitals. That doesn't count as a value, since without the coupling another level lies 306 meV higher, and the coupling here may be strong enough to mingle the two."]}, "run_times": {"this_property": ["r²SCAN single point, 2 runs (10 atoms): 9 s (3×3×3 k-mesh) and 14 s (5×5×5 k-mesh) on 4 vCPUs (Intel Xeon).", "r²SCAN single point with band energies, 2 runs (10 atoms, 3×3×3 k-mesh): 9 s (bands at 2 k-points) and 16 s (bands at 22 k-points) on 4 vCPUs (Intel Xeon).", "r²SCAN+SOC single point with band energies (10 atoms, 3×3×3 k-mesh, with a search for the band edges over many further k-points): 17 s on 16 vCPUs (Intel Xeon).", "Together these used 7.7 vCPU-minutes."]}}